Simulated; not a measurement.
{"formula": "Ba5Fe4S11", "space_group": "Pmn2_1", "property": "dielectric response", "method": {"name": "r²SCAN+rVV10 finite displacements for the vibrations and the Born charges, by forces and Berry phases, and HSE06 perturbation theory for the electronic permittivity, at 0 K, in its magnetic order and averaged over that order's domains", "program": "dft", "known_error": "In our tests of this method on magnetic insulators in which HSE06 gave a value, most of them with a U, the electronic permittivity was typically 5% from the measured one (12 crystals, whose mean errors reached 10%), and the static one typically 7% (15, many measured at room temperature, whose mean errors reached 21%)."}, "notes": ["Perturbation theory here doesn't take r²SCAN with spin, so the electronic permittivity is HSE06's, on the same structure.", "The indices and the reflectance, at normal incidence, hold well below the gap and above the vibrations, and the polarisability is by Clausius and Mossotti's relation. A single permittivity is a mean over directions, and the single index and the reflectance follow from the mean electronic permittivity. The principal indices are listed lowest first, and the birefringence is their spread.", "Tensors have x along a and y in the plane of a and b, and a Born tensor is that of the atom at its site's listed position, with a row for each direction of the field. An element's sites are numbered in the structure's order.", "The listed frequencies are harmonic, at Γ and transverse, with each degenerate set given once. Stability away from Γ wasn't calculated.", "The static permittivity is for a cell that keeps its shape, so it leaves out any part from a piezoelectric strain.", "The remaining notes are on the crystal's structure and ground state.", "Without a U, the gap in r²SCAN+rVV10 of a compound with moments on an open d shell can be several times too narrow.", "r²SCAN+rVV10 can choose the wrong magnetic order, or give one to a crystal that really has none."], "caution": "Some of these results are doubtful; see the notes after them.", "structure": {"cell": {"a": 16.023, "b": 7.24, "c": 8.852}, "sites": [["Ba", "2a", 0, 0.0283, 0], ["Ba", "4b", 0.1729, 0.5253, 0.241], ["Ba", "4b", 0.196, 0.9792, 0.6231], ["Fe", "2a", 0, 0.0448, 0.3853], ["Fe", "2a", 0, 0.385, 0.546], ["Fe", "4b", 0.117, 0.523, 0.8508], ["S", "2a", 0, 0.0892, 0.6383], ["S", "2a", 0, 0.3389, 0.2976], ["S", "2a", 0, 0.5817, 0.9752], ["S", "4b", 0.1174, 0.9345, 0.2904], ["S", "4b", 0.1184, 0.5402, 0.5957], ["S", "4b", 0.1726, 0.2555, 0.9292], ["S", "4b", 0.2023, 0.7473, 0.9232]], "relaxed_in": "r²SCAN+rVV10", "starting_structure": "a measured one from the Crystallography Open Database"}, "values": {"static_permittivity": 12.9, "electronic_permittivity": 5.6, "ionic_permittivity": 7.26, "refractive_index": 2.37, "principal_refractive_indices": [2.342, 2.343, 2.417], "birefringence": 0.075, "reflectance_below_the_gap": 0.165, "electronic_polarisability_Å3_per_formula_unit": 74.2, "static_permittivity_tensor": [[14.1, 0, 0], [0, 13.0, 0], [0, 0, 11.4]], "electronic_permittivity_tensor": [[5.84, 0, 0], [0, 5.49, 0], [0, 0, 5.48]], "born_charges_e": [{"site": "Ba1", "mean": 2.73, "tensor": [[1.96, 0, 0], [0, 2.87, -0.09], [0, -0.01, 3.35]]}, {"site": "Ba2", "mean": 2.84, "tensor": [[3.14, -0.33, 0.33], [0.16, 2.3, -0.04], [-0.29, -0.05, 3.09]]}, {"site": "Ba3", "mean": 2.99, "tensor": [[3.2, 0.34, -0.38], [-0.34, 3.05, -0.44], [0.05, -0.12, 2.72]]}, {"site": "Fe1", "mean": 1.84, "tensor": [[2.32, 0, 0], [0, 1.65, 0.54], [0, 0.59, 1.53]]}, {"site": "Fe2", "mean": 1.84, "tensor": [[2.06, 0, 0], [0, 1.8, 0.39], [0, 0.95, 1.66]]}, {"site": "Fe3", "mean": 2.11, "tensor": [[2.12, -0.21, 0.09], [0.08, 2.13, 0.14], [-0.13, 0.02, 2.08]]}, {"site": "S1", "mean": -1.51, "tensor": [[-0.99, 0, 0], [0, -1.55, 0.31], [0, 0.08, -1.99]]}, {"site": "S2", "mean": -1.48, "tensor": [[-0.83, 0, 0], [0, -1.37, 0.01], [0, 0.13, -2.24]]}, {"site": "S3", "mean": -1.71, "tensor": [[-2.41, 0, 0], [0, -1.14, -0.22], [0, -0.28, -1.57]]}, {"site": "S4", "mean": -2.29, "tensor": [[-2.84, 0.68, 0.27], [1.07, -2.04, -0.37], [0.67, -0.43, -1.98]]}, {"site": "S5", "mean": -1.81, "tensor": [[-1.91, -0.67, -0.09], [-0.78, -1.26, -0.12], [-0.35, -0.29, -2.27]]}, {"site": "S6", "mean": -2.28, "tensor": [[-2.27, 0.78, -0.23], [0.44, -2.63, 0.18], [-0.27, 0.42, -1.93]]}, {"site": "S7", "mean": -2.42, "tensor": [[-2.5, -0.93, -0.32], [-0.91, -2.69, -0.51], [-0.53, -0.34, -2.07]]}], "infrared_active_frequencies_cm-1": [29, 39, 45, 53, 56, 56, 66, 66, 68, 70, 70, 75, 75, 75, 78, 82, 83, 84, 86, 88, 90, 91, 91, 98, 98, 101, 104, 108, 109, 109, 111, 114, 115, 121, 121, 125, 127, 130, 132, 139, 139, 149, 150, 155, 155, 157, 159, 162, 162, 165, 166, 168, 171, 173, 177, 182, 183, 195, 198, 199, 203, 204, 206, 225, 272, 273, 282, 283, 304, 305, 327, 328, 329, 340, 342, 346, 352, 354, 355, 359, 359, 362, 364, 374, 375, 377, 384, 385, 387, 401], "permittivity_that_each_adds": [0.18, 0.02, 0.02, 0.25, 0.06, 0.0, 0.02, 0.1, 0.05, 0.0, 0.01, 0.2, 0.31, 0.03, 0.1, 0.06, 0.0, 0.02, 0.13, 0.0, 0.32, 0.06, 0.11, 0.64, 0.1, 0.38, 0.03, 0.01, 0.0, 0.46, 0.33, 0.04, 0.06, 0.21, 0.06, 0.2, 0.24, 0.01, 0.1, 0.15, 0.0, 0.04, 0.01, 0.02, 0.16, 0.05, 0.02, 0.0, 0.05, 0.07, 0.15, 0.01, 0.02, 0.01, 0.07, 0.24, 0.02, 0.02, 0.0, 0.0, 0.0, 0.17, 0.0, 0.01, 0.0, 0.0, 0.01, 0.01, 0.04, 0.02, 0.05, 0.0, 0.06, 0.03, 0.07, 0.08, 0.0, 0.22, 0.02, 0.08, 0.0, 0.09, 0.0, 0.08, 0.03, 0.02, 0.09, 0.0, 0.01, 0.04], "other_optical_frequencies_cm-1": [35, 51, 55, 58, 67, 72, 79, 83, 99, 106, 109, 124, 127, 150, 155, 162, 164, 184, 196, 205, 225, 331, 349, 352, 368, 393, 412], "highest_polar_longitudinal_frequency_cm-1": 416}, "ground_state": {"method": "r²SCAN+rVV10", "program": "dft", "energy_above_hull_meV_per_atom": 0, "magnetic_order": "antiferromagnetic"}, "notes_on_the_results": {"notes": ["Of the 7.26 that the ions add to the mean permittivity, 0.64 comes from the vibration at 98 cm⁻¹ (kinetic energy 48% S, 34% Ba and 19% Fe). The lowest vibration that adds 0.1 or more is at 29 cm⁻¹ (63% Ba and 30% S), and adds 0.18. The polar vibrations' mean frequency, weighted by what each adds and taken over inverse squares, is 90 cm⁻¹.", "The lowest optical vibration's kinetic energy is 63% Ba and 30% S, and the highest one's 66% S and 34% Fe.", "Where the gap without exact exchange is narrow or closed, as it is here, HSE06's electronic permittivity can be far off.", "For comparison, the crystal was relaxed again and calculated wholly in PBEsol, with a U of 3.5 eV on Fe, without dispersion forces. Its volume there is 2.2% smaller. Its gap on the k-mesh is then 0.99 eV. That gives a mean electronic permittivity of 7.56 and a static one of 15.5, with the lowest vibration at 26 cm⁻¹. That relaxation, and any run in PBEsol with phonons or Berry phases, count in this record's times, but not in its values.", "The remaining notes are on the crystal's structure and ground state.", "A non-collinear magnetic order, of which none was calculated, is likely to be lower.", "In its magnetic order, a distortion shifts atoms by up to 0.03 Å, which is averaged out in the structure that is given."]}, "run_times": {"this_property": ["r²SCAN+rVV10 finite-difference Γ-point phonons with their ground state (80 atoms, 12 k-points, spin-polarised): 99 min on 16 vCPUs (AMD EPYC).", "r²SCAN+rVV10 single point with Berry-phase polarisation, 121 runs (80 atoms, 45 k-points, spin-polarised): 3.7 to 22 min each on 16 vCPUs, summing to 17 h.", "HSE06 single point (80 atoms, 9 k-points, spin-polarised): 8.2 min on 16 vCPUs (AMD EPYC).", "HSE06 DFPT permittivity and Born charges with their ground state (80 atoms, 9 k-points, further k-points of its own for the field's response, spin-polarised): 95 min on 32 vCPUs (Intel Xeon).", "PBEsol+U single point, 2 runs (80 atoms, spin-polarised): 72 s (9 k-points) and 4.0 min (24 k-points) on 16 vCPUs (Intel Xeon).", "PBEsol+U relaxation (80 atoms, 9 k-points, spin-polarised, 6 steps): 5.4 min on 16 vCPUs (Intel Xeon).", "PBEsol+U single point with band energies, 2 runs (80 atoms, 24 k-points, spin-polarised): 5.0 min (bands at 20 k-points) and 5.2 min (bands at 54 k-points) on 16 vCPUs.", "PBEsol+U DFPT Γ-point phonons, permittivity and Born charges with their ground state (80 atoms, 12 k-points, further k-points of its own for the field's response, spin-polarised): 5.2 h on 16 vCPUs (Intel Xeon).", "Together these used 446 vCPU-hours."]}}